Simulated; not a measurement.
{"formula": "Ca2Ag4Al3", "space_group": "Cmce", "property": "Bader charges", "method": {"name": "r²SCAN, with Bader's analysis of the density", "program": "our DFT code", "known_error": "In our tests on over 100 crystals, our DFT code's and VASP's mean charges of an element differed by 0.01 e in the median, and by about 0.3 e at most, in perchlorates, where our DFT code's match a calculation with all the electrons."}, "notes": ["Sites are numbered by element in the order of the structure's list, and are given only where an element's atoms differ by 0.05 e or more.", "A Bader charge is not an oxidation state: in a salt it's usually smaller, and in an alloy it also counts how the atoms share the space.", "Our own script averages the atoms' charges, and gives any maximum of the density on a bond between two like atoms of a non-metal or metalloid to those atoms.", "Electrons between the atoms, as in an electride, count as an atom's unless the density has a maximum there."], "structure": {"cell": {"a": 5.726, "b": 16.103, "c": 7.859}, "sites": [["Ca", "8f", 0, 0.1021, 0.4], ["Ag", "8e", 0.25, 0.4315, 0.25], ["Ag", "8f", 0, 0.1779, 0.0151], ["Al", "4a", 0, 0, 0], ["Al", "8e", 0.25, 0.2643, 0.25]], "relaxed_in": "r²SCAN", "starting_structure": "a calculated one from the Alexandria database"}, "values": {"mean_charges_e": {"Ca": 1.38, "Ag": -1.23, "Al": 0.72}, "charges_of_unlike_sites_e": {"Ag1": -1.09, "Ag2": -1.37, "Al1": 0.65, "Al2": 0.76}, "mean_basin_volumes_Å3": {"Ca": 14.3, "Ag": 26.7, "Al": 15.3}}, "ground_state": {"method": "r²SCAN", "program": "our DFT code", "energy_above_hull_meV_per_atom": 38, "magnetic_order": "none"}, "run_times": {"this_property": ["Our DFT code, r²SCAN single point with Bader charges (18 atoms, 300 k-points): 22 s on 16 vCPUs (AMD EPYC)."]}}